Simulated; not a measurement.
{"film": "amorphous In–Zn oxide (In:Zn = 1:5)", "defect": "an oxygen vacancy", "method": "Plane-wave PAW DFT in VASP 6.6.1, with the potentials In_d, Ga_d_GW, Zn, O and H, at 450 eV, in a periodic amorphous cell of about 72 metal atoms, made self-consistent at the one k-point (¼, ¼, ¼). Each run begins with a rough one in PBEsol, which in a charged cell gives a BRMIX warning, as it starts from neutral atoms. Every run is a single point at a structure that r²SCAN relaxed in our DFT code, in a cell that a learned potential had quenched. A defect's structure is a minimum from a search about one site. It needn't be the lowest there, nor its charge the stable one. The cell has one defect for about 100 O, and a uniform background cancels any charge. Its O are matched to the perfect film's by the least movement, which also names any vacant site, and a distance from the defect is from the nearest of that site and its H. r²SCAN and LAK are meta-GGAs, and HSE06 is a screened hybrid. A quadrupole coupling, as NMR sees it, is C_Q = eQV_zz/h, where V_zz is the largest principal value in size of the electric field gradient at the nucleus, with the atoms at rest and no spin. η is that tensor's asymmetry, from 0 to 1, and near 1 the sign of C_Q means little. Q is 2.85783 for ²H, −25.58 for ¹⁷O, 772 for ¹¹⁵In, 107 for ⁷¹Ga and 122 for ⁶⁷Zn, in mb (Pyykkö, Mol. Phys. 116, 1328, 2018), the last good to 8%. The cores are frozen, so their polarisation is left out. The atoms described are any H, any hydroxyl's O, the nearest metal to any H on metal and, where electrons are trapped, the nearby metal or pair of metals whose spheres gain most s electrons in r²SCAN. Beside an H, those must also match the metals that hold the electrons in our DFT code. If that leaves no O or no metal, the most changed one is added, which is that within 4 Å whose 1s level the defect moves most, up or down. In, Ga and Zn count as bonded to O within 2.65, 2.35 and 2.5 Å, and to H within 2.45, 2.2 and 2.25, and H to O within 1.3.", "film's_making": "The film is modelled by 6 cubic, periodic and stoichiometric cells of 150 atoms, with no surface and no hydrogen of their own. A learned potential cooled each from a melt, at 30 K/ps from 1,900 to 700 K, at no pressure. Most compositions were cooled more slowly, but those like this one then tend to crystallise. 2 more of this film's cells were dropped for beginning to crystallise. r²SCAN relaxed the cells to zero pressure, though a cube keeps a shear stress of about 1 GPa, and aged them: it put a vacancy (neutral, and +2) or a proton at each O, or a hydride beside each metal atom, relaxed, undid that and relaxed again, and kept any form that was over 0.04 eV lower with no O–O or metal–metal bond. A wider search can still find lower ones. A sputtered or ALD film isn't made so, and its structure may differ.", "known_errors": "Against PySCF's r²SCAN with all electrons in 11 small molecules, the gradients at In, Ga and Zn were on average 10 to 12% too small with the usual potentials, and 2 to 4% with semicore ones, which free the next s and p shells. With either they were about 4% too small at O, and 3% too large at H. In four cells of amorphous InGaZnO₄, semicore potentials raised In's by 10%, Ga's by 9% and Zn's by 4%. No value here is corrected for that. In five defects' cells with the usual potentials, a cutoff of 600 eV or four k-points moved an element's in r²SCAN by under 1% on average. No larger cell was tried, and no second code has repeated a film.", "lab_check": "Against seven measured couplings of Zn, Ga and O in crystalline oxides and hydroxides, r²SCAN's median miss was 20%, which misses our bar of 15%, LAK's 20% and HSE06's 18%. r²SCAN's were 20 to 26% too small at three Ga, 43% at the one Zn, and up to 17% too large at three O. With semicore potentials, which we tried afterwards, its median miss was 18%. We found none at In or H, or in a film.", "series": "Quadrupole couplings: oxygen vacancies in amorphous In–Zn oxide (In:Zn = 1:5)", "cell": {"name": "cell 1, site 148", "atoms_with_no_defect": "In12 Zn60 O78", "side_Å": 12.31, "film's_density_g/cm³": 5.92}, "charge": "+2", "metals_about_the_vacant_site_in_the_perfect_film": "Zn4", "atoms_within_4_Å_of_the_defect_or_described_below,_by_their_numbers_in_this_cell,_xyz_in_Å": "the vacant site: 0.00 0.00 0.00; Zn 14: 1.07 0.72 1.16; O 121: 0.57 1.40 -0.98; O 95: 1.33 -1.26 0.53; Zn 57: -1.30 0.85 -1.35; O 109: -0.55 1.57 2.03; O 105: -2.81 0.32 -0.09; Zn 40: 2.32 -1.39 -1.05; Zn 42: -2.44 -1.36 0.84; O 148: -1.22 -2.67 0.08; Zn 48: -0.81 -2.26 -1.75; Zn 44: -2.18 1.85 1.02; O 107: -1.58 -0.69 -2.55; Zn 41: 0.43 -2.90 1.08; Zn 27: 1.64 0.92 -2.60; O 111: 1.74 -0.17 2.87; O 114: 1.04 -2.39 -2.18; O 137: 2.70 2.04 0.85; Zn 16: 2.81 -1.41 1.78; O 143: -2.38 -0.68 2.72; In 5: 1.62 3.26 -0.60; O 108: 3.21 0.14 -1.88; O 92: -1.72 3.50 -0.03; O 146: -1.78 2.15 -2.78", "about_this_form": ["The perfect film here is a lower form of the cell, to which the search for this defect led."], "nuclei": [{"nucleus": "¹⁷O of atom 111", "is": "the most changed O within 4 Å", "neighbours_(and_how_many_O_each_metal_has)": "Zn at 1.89 Å (4 O), Zn at 1.92 Å (4 O), Zn at 1.96 Å (4 O), Zn at 2.04 Å (5 O)", "from_the_defect_Å": 3.36, "in_the_perfect_film": "Zn at 1.95 Å (4 O), Zn at 1.96 Å (4 O), Zn at 1.96 Å (4 O), Zn at 1.99 Å (4 O)", "moved_from_there_Å": 0.3, "in_the_perfect_film_in_r²SCAN": {"C_Q_MHz": 1.53, "η": 0.74}, "C_Q_MHz": {"r²SCAN": 1.51, "LAK": 1.45, "HSE06": 1.54}, "η": {"r²SCAN": 0.86, "LAK": 0.88, "HSE06": 0.87}}, {"nucleus": "⁶⁷Zn of atom 57", "is": "the most changed metal within 4 Å", "neighbours": "O at 1.98, 1.99, 1.99 and 2.04 Å; nearest metal Zn at 2.71 Å", "from_the_defect_Å": 2.05, "in_the_perfect_film": "O at 2.01, 2.01, 2.03, 2.14 and 2.19 Å; nearest metal Zn at 2.69 Å", "moved_from_there_Å": 0.24, "in_the_perfect_film_in_r²SCAN": {"C_Q_MHz": 20.3, "η": 0.88}, "C_Q_MHz": {"r²SCAN": -11.9, "LAK": -12.2, "HSE06": -12.3}, "η": {"r²SCAN": 0.66, "LAK": 0.66, "HSE06": 0.66}}], "other_atoms_within_4_Å": {"columns": "the atom (and its neighbours), its distance from the defect in Å, C_Q in MHz in the perfect film in r²SCAN, the same here in r²SCAN, LAK and HSE06, and η here in r²SCAN", "rows": ["Zn 14 (5 O, was 4 O) 1.73 -9.5 9.0 9.3 9.2 0.40", "O 121 (InZn3, was In2Zn2) 1.81 -2.54 3.90 3.75 4.03 0.64", "O 95 (Zn4) 1.91 1.93 2.11 2.12 2.19 0.77", "O 109 (Zn4) 2.62 -1.72 -1.77 -1.70 -1.83 0.72", "O 105 (InZn3) 2.83 -4.38 4.03 3.92 4.14 0.89", "Zn 40 (4 O) 2.90 17.3 27.6 28.2 28.1 0.66", "Zn 42 (4 O) 2.92 20.0 27.6 28.1 28.0 0.48", "O 148 (InZn3) 2.93 -1.65 1.64 1.65 1.65 0.50", "Zn 48 (4 O) 2.97 16.5 16.7 17.0 17.0 0.30", "Zn 44 (4 O) 3.03 9.2 -13.6 -13.8 -14.0 0.85", "O 107 (Zn4) 3.08 3.49 2.98 2.83 3.07 0.41", "Zn 41 (4 O) 3.13 13.7 20.0 20.5 20.4 0.21", "Zn 27 (4 O) 3.21 -19.4 20.6 21.0 21.0 0.64", "O 114 (Zn4) 3.39 -1.79 -1.83 -1.75 -1.92 0.16", "O 137 (In2Zn2) 3.49 1.56 1.97 1.94 1.99 0.62", "Zn 16 (4 O) 3.61 -11.7 24.1 24.5 24.7 0.91", "O 143 (InZn3) 3.68 4.23 4.31 4.12 4.51 0.38", "In 5 (5 O) 3.69 -179 82 81 88 0.45", "O 108 (Zn4) 3.73 2.06 -1.73 -1.67 -1.80 0.61", "O 92 (Zn4) 3.90 2.04 1.95 1.81 2.01 0.76", "O 146 (Zn4) 3.94 -2.29 -2.01 -1.90 -2.11 0.82"]}, "run_times": ["r²SCAN ground state, with core levels and field gradients, in VASP, 2 runs (149 to 150 atoms): 386 to 460 s each on 16 vCPUs (AMD EPYC, Intel Xeon).", "LAK ground state, with core levels and field gradients, in VASP (149 atoms): 557 s on 16 vCPUs (AMD EPYC).", "HSE06 ground state, with core levels and field gradients, in VASP (149 atoms): 1,704 s on 16 vCPUs (Intel Xeon)."]}